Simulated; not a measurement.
{"property": "capture of carriers at a defect's level", "host": "zinc-blende InP", "formula": "InP", "space_group": "F-43m", "defect": "Mn on a site of In", "symbol": "Mn_In", "level": "(0/-1)", "series": ["Capture at the levels of Mn_In in zinc-blende InP", "Capture at the (0/-1) level of Mn_In in zinc-blende InP, alone and with a neighbouring defect", "Capture at the (0/-1) level of defects on a site of In in zinc-blende InP", "Capture at the (0/-1) level of Mn on a cation's site, in several hosts"], "method": "Every value is calculated by DFT, and not measured, in our plane-wave PAW DFT code. Each is under its method's name: the screened hybrid HSE06; DD-r²SCAN, which is r²SCAN with a share of 1/ε∞ = 0.103 of unscreened exact exchange; the middle-range hybrid HISS; or plain r²SCAN, whose gap is too narrow. The cell has 216 sites, on r²SCAN's lattice, with one mean-value k-point and smooth cutoffs centred on 360 eV (HSE06 and HISS) and 480 eV (DD-r²SCAN and r²SCAN). Each charge's start came from a search of many sites, shapes and spins in r²SCAN and HSE06. HSE06 relaxed those starts. To find two states that a downhill path joins, one charge's structure is then given the other charge and relaxed. Each method relaxed both states at those spins, and followed each along the line through the minima, with closed shells kept unpolarised. Lower electronic states were searched for at both minima's structures, and not at the other points. The points take a looser SCF tolerance than the default, which moved a test's energy by under 0.2 meV. Where the carrier leaves its orbital on the defect, the difference of the two curves is extended as a straight line. Levels have Kumagai and Oba's correction (Phys. Rev. B 89, 195205), and count from that method's own band edges. The ions beyond the cell are added, as a second vibration that a point charge displaces, to the relaxation energies, Huang–Rhys factors, light, barriers and cross-sections. Cross-sections follow Alkauskas, Yan and Van de Walle (Phys. Rev. B 90, 075202), on each method's anharmonic curves. All take HSE06's electron–phonon coupling with the bands within 26 meV of the edge, uncorrected for the cell's charge, and a point charge's Sommerfeld factor at HSE06's harmonic mean mass. That analysis is by our own code. There is no spin–orbit coupling, dispersion term, vibrational entropy or narrowing of the gap by vibrations.", "lab_check": {"result": "This kind missed most of the marks that were set before it was compared with measurements. Only its levels passed. The figures are HSE06's, mostly for Si, Ge and GaN, and no gate oxide or silicon nitride was checked.", "levels": "Passed in HSE06 and DD-r²SCAN, and missed in the other two. 55 of 57 were found, and missed by 0.13 eV on average (10% of the gap), and by up to 0.67. DD-r²SCAN's missed by 0.13, HISS's by 0.18 and r²SCAN's by 0.28. Differences within a host missed by 0.14 eV, which is 90% of their mean size, though those over 0.2 eV had the right sign in 93% of pairs. The only three in oxides (Ga₂O₃ and ZnO) were all about 0.4 eV too shallow (34 to 71% of their depth). HSE06's gaps of GaN and AlN are 8% too narrow, and the other hybrids' 5 to 16% too wide. Oxides' gaps may be further off.", "relaxation_energies": "Missed. 20 were too large by 0.17 eV on average (53% of the measured mean), as an offset and not a factor, and the other hybrids' were larger still. In GaN about 0.07 eV of that comes from how the measured ones are defined. Changes within a host were good to 28%, and those over 0.1 eV had the right sign in 96% of pairs. Ten phonon energies were 37% too low, largely as they leave out the ions beyond the cell.", "light": "Missed. All 16 energies were too low, by 0.45 eV on average (17%; DD-r²SCAN's missed by 12% and HISS's by 11%) and by up to 1.3 in ZnO, though changes over 0.2 eV within a host all had the right sign. Ten widths in GaN were within 11% on average, but their order was unreliable.", "cross_sections": "Missed badly. 30 of 44 got a value. The 16 that release under three times their relaxation energy were off by a median factor of 10, and by up to 10⁵. The other 14 were off by a median factor of about 6,000, and by up to 10¹⁰ or more, nearly all too low, as were all 7 at attractive centres.", "barriers": "Missed. The cross-sections' own had a value for only 11, which missed by 0.02 eV on average, or as much as their size. Of the 16 classical barriers on the curves, 8 were under 0.1 eV, and the rest were 0.12 to 2.3 eV. So a high barrier or a small cross-section here doesn't show that the real capture is slow."}, "known_error": "A random sample, of 69 levels of 25 defects, was repeated in HSE06 in a cell about twice as large, at one k-point. In gaps over 2 eV the levels moved by 0.3% of the gap on average, the relaxation energies by 1.5% of their mean and the barriers by 5% of theirs. In narrower gaps those were 1.3%, 7% and 27%, the last mostly in a few cases. Cross-sections typically moved under twofold, but at worst by over 10⁵ (in Ge). By the later, fuller set of those repeats, about one in nine distances between the minima, and one in seven Huang–Rhys factors, moved by 10% or more. Searching 26 crossings in all coordinates changed their barriers by about 20% of their mean, and lowered 5 by over 0.1 eV. In a small cell, VASP's HSE06 repeated 172 sums of the two relaxation energies to 0.3% of their mean in the wider gaps, and to 0.5% in the narrower. In one more it ended in another electronic state, and was 55% higher. A barrier that rests on an extended curve is rough. Searching 47 defects again, with three times the random moves, found a state that was over 0.1 eV lower at 5 of their 154 stable charges (3%), all in oxides.", "definitions": "Q is the mass-weighted distance along the straight line from the higher charge's minimum (x = 0) to the lower's (x = 1). A charge's relaxation energy is its energy at the other's structure above its own minimum. Its phonon energy is from the cell's curvature along Q about that minimum, and its Huang–Rhys factor counts the phonons in its relaxation. A barrier on the curves is the least classical energy at which the two states meet, with the carrier at its band's edge. Tunnelling or a crossing off the line can make a real activation energy far lower, and a repulsive centre's field adds to it. Marcus's is (released − λ)²/4λ, for the mean relaxation energy λ, where the two are within twofold. A capture is inverted if it releases more than the final charge's relaxation energy. Light's energies are vertical ones, between the level and that band's edge. They're given where they lie in the gap and both charges keep the carrier on the defect, and don't show that it glows. A width is at half height, for a Gaussian. It takes one vibration along the line for all those in the cell, and so is narrower than they would give wherever soft and stiff ones both take part. A cross-section is for direct capture by many phonons alone, into one final structure, and is the coefficient over √(3kT/m), with the density-of-states mass. It leaves out capture through excited or hydrogen-like states, other vibrations, Auger capture and light, so a real one can be far larger. The carrier is taken to be in its band, though many oxides trap holes by themselves. A host's atom between the sites, with an empty site beside it, has sometimes just swung aside by about 1 Å, with its bonds whole. A small v is a vacancy.", "notes_with_values_in_HSE06_unless_they_name_another_method": ["Some of these results are doubtful; see the notes after them."], "band_gap_eV": {"HSE06": 1.35, "DD-r²SCAN": 1.48, "HISS": 1.73, "r²SCAN": 1.03}, "level_above_valence_band_eV": {"HSE06": 0.15, "DD-r²SCAN": 0.25, "HISS": 0.14, "r²SCAN": 0.19}, "distance_between_the_minima_u½Å": {"HSE06": 1.2, "DD-r²SCAN": 1.26, "HISS": 1.25, "r²SCAN": 1.38}, "longest_move_of_an_atom_Å": {"HSE06": 0.04, "DD-r²SCAN": 0.04, "HISS": 0.05, "r²SCAN": 0.05}, "part_of_each_relaxation_energy_from_ions_beyond_the_cell_eV": 0.03, "states": [{"charge": 0, "net_spin_μB": 4, "structure_in_HSE06": "One Mn lies on a 4-fold site of In, with 4 P at 2.47 to 2.49 Å.", "relaxation_is_a_rough_one_from_an_extended_curve_in": "HISS", "relaxation_energy_eV": {"HSE06": 0.06, "DD-r²SCAN": 0.06, "HISS": 0.06, "r²SCAN": 0.06}, "phonon_energy_meV": {"HSE06": 13, "DD-r²SCAN": 13, "HISS": 13, "r²SCAN": 13}, "Huang_Rhys_factor": {"HSE06": 2.8, "DD-r²SCAN": 3.1, "HISS": 3.1, "r²SCAN": 3.5}}, {"charge": -1, "net_spin_μB": 5, "structure_in_HSE06": "One Mn lies on a 4-fold site of In, with 4 P at 2.49 Å.", "relaxation_energy_eV": {"HSE06": 0.07, "DD-r²SCAN": 0.07, "HISS": 0.08, "r²SCAN": 0.08}, "phonon_energy_meV": {"HSE06": 16, "DD-r²SCAN": 16, "HISS": 17, "r²SCAN": 15}, "Huang_Rhys_factor": {"HSE06": 3.3, "DD-r²SCAN": 3.6, "HISS": 3.8, "r²SCAN": 4.0}}], "electron_capture": {"reaction": "Mn_In(0) + e⁻ → Mn_In(-1)", "centre": "neutral", "energy_released_eV": {"HSE06": 1.2, "DD-r²SCAN": 1.23, "HISS": 1.59, "r²SCAN": 0.84}, "barrier_rests_on_an_extended_curve_in": "HSE06, DD-r²SCAN, HISS and r²SCAN", "barrier_on_the_curves_eV": {"HSE06": 2.15, "DD-r²SCAN": 2.18, "HISS": "over 2.5", "r²SCAN": 0.96}, "Marcus's_barrier_eV": {"HSE06": "over 2.5", "DD-r²SCAN": "over 2.5", "HISS": "over 2.5", "r²SCAN": 2.09}, "emitted_light_eV": {"HSE06": 1.13, "DD-r²SCAN": 1.16, "HISS": 1.51, "r²SCAN": 0.76}, "its_width_at_0_K_eV": {"HSE06": 0.1, "DD-r²SCAN": 0.11, "HISS": 0.11, "r²SCAN": 0.11}, "absorbed_light_that_frees_the_carrier_eV": {"HSE06": 1.25, "DD-r²SCAN": 1.29, "r²SCAN": 0.9}, "doubts_on_the_cross_section": "In HSE06 the capture releases over three times its relaxation energy, where one vibration gives far too little, and other routes usually take over.", "direct_multiphonon_cross_section_at_300_K_cm²": {"HSE06": "under 1e-24", "DD-r²SCAN": "under 1e-24", "HISS": "under 1e-24", "r²SCAN": "under 1e-24"}, "in_HSE06": {"coupling_eV_per_u½Å": 0.0016, "coupling_taken_at": "Mn_In(0)", "Sommerfeld_factor_at_300_K": 1.0}}, "hole_capture": {"reaction": "Mn_In(-1) + h⁺ → Mn_In(0)", "centre": "attractive", "energy_released_eV": {"HSE06": 0.15, "DD-r²SCAN": 0.25, "HISS": 0.14, "r²SCAN": 0.19}, "barrier_rests_on_an_extended_curve_in": "HSE06, DD-r²SCAN, HISS and r²SCAN", "barrier_on_the_curves_eV": {"HSE06": 0.05, "DD-r²SCAN": 0.18, "HISS": 0.03, "r²SCAN": 0.08}, "Marcus's_barrier_eV": {"HSE06": 0.03, "DD-r²SCAN": 0.12, "HISS": 0.02, "r²SCAN": 0.05}, "emitted_light_eV": {"HSE06": 0.1, "DD-r²SCAN": 0.19, "r²SCAN": 0.13}, "its_width_at_0_K_eV": {"DD-r²SCAN": 0.09, "r²SCAN": 0.09}, "absorbed_light_that_frees_the_carrier_eV": {"HSE06": 0.22, "DD-r²SCAN": 0.32, "HISS": 0.22, "r²SCAN": 0.27}, "no_cross_section": "No usable electron–phonon coupling was obtained."}, "agreement_between_methods": {"the_level_lies": {"in the gap's lower half": "HSE06, DD-r²SCAN, HISS and r²SCAN"}, "the_lower_barrier_on_the_curves_is": {"the hole's": "HSE06, DD-r²SCAN, HISS and r²SCAN"}, "the_electron's_capture_is": {"inverted": "HSE06, DD-r²SCAN, HISS and r²SCAN"}, "the_hole's_capture_is": {"inverted": "HSE06, DD-r²SCAN, HISS and r²SCAN"}, "range_of_λ_among_the_hybrids_as_percent_of_its_mean": 12}, "atoms_in_HSE06": {"orbital_that_takes_the_carrier": "By Löwdin's projections at x = 0.5 and one k-point, which can make like atoms differ, it has 14% on P4 (mostly p) and 6% on P3 (mostly p), and 28% on the half of the atoms that is furthest from the defect.", "bonds_and_near_distances_that_change_most_Å_from_0_to_-1": ["In1–P3 2.568 → 2.534", "In3–P4 2.564 → 2.534", "In2–P2 2.562 → 2.534", "In4–P4 2.558 → 2.534", "P1–Mn1 2.470 → 2.490", "P2–Mn1 2.470 → 2.490"], "columns": "atom | place at x = 0, in Å from the defect's middle | move to x = 1, in Å | moments at x = 0 and 1, in μB | Bader charges likewise", "nearest_atoms": ["Mn1 | 0.00 0.00 0.00 | -0.01 -0.01 0.01 | 4.40 4.52 | 1.06 1.06", "P1 | -1.44 1.42 -1.42 | 0.00 0.01 -0.01 | 0.03 0.05 | -1.05 -1.05", "P2 | 1.41 -1.46 -1.42 | 0.02 0.01 -0.02 | 0.01 0.05 | -1.04 -1.05", "P3 | 1.40 1.41 1.47 | 0.03 0.02 -0.02 | -0.01 0.05 | -1.03 -1.05", "P4 | -1.42 -1.44 1.45 | -0.03 -0.01 -0.01 | -0.09 0.05 | -0.98 -1.05", "In1 | 2.90 2.91 0.02 | 0.02 0.01 0.01 | 0.00 0.01 | 0.98 0.98", "In2 | 2.91 -0.03 -2.92 | 0.01 -0.01 0.00 | 0.00 0.01 | 0.98 0.98", "In3 | -2.92 -2.92 0.00 | -0.01 -0.01 0.04 | 0.00 0.01 | 0.98 0.98", "In4 | -2.93 0.00 2.94 | -0.01 -0.04 0.00 | 0.01 0.01 | 0.98 0.98"]}, "curves_in_HSE06": {"columns": "x | Q in u½Å | the cell's energy in eV above its own minimum, of Mn_In(0) | of Mn_In(-1). Brackets mark a point that the curve leaves out, as one charge's electrons are changing their state there or before it, and a dash one that wasn't obtained.", "points": ["-9.09 | -10.94 | 2.591 | (3.765)", "-6.69 | -8.04 | 1.397 | (2.255)", "-4.45 | -5.36 | 0.611 | 1.169", "-2.24 | -2.69 | 0.149 | 0.423", "0.00 | 0.00 | 0.000 | 0.041", "0.25 | 0.30 | 0.002 | 0.023", "0.50 | 0.60 | 0.007 | 0.010", "0.75 | 0.90 | 0.016 | 0.003", "1.00 | 1.20 | 0.028 | 0.000", "2.82 | 3.40 | (0.208) | 0.143", "4.72 | 5.68 | – | 0.608", "6.60 | 7.94 | – | 1.408", "8.54 | 10.28 | – | 2.609"]}, "host_crystal": {"primitive_cell_Å": ["2.9534 -2.9534 0.0000", "-2.9534 0.0000 -2.9533", "2.9534 2.9534 0.0000"], "supercell_matrix": [[-3, -6, -3], [-3, 0, 3], [-3, 0, -3]], "nearest_image_Å": 17.7, "means_over_directions_in_r²SCAN": {"optical_permittivity": 9.74, "static_permittivity": 12.7, "mean_longitudinal_optical_phonon_meV": 42}, "masses_of_one_band_and_valley_in_HSE06": {"electron": {"density_of_states": 0.081, "harmonic_mean": 0.081}, "hole": {"density_of_states": 0.68, "harmonic_mean": 0.17}}}, "notes_on_the_results": {"notes_with_values_in_HSE06_unless_they_name_another_method": ["In HSE06, DD-r²SCAN and r²SCAN the carrier's orbital reaches across much of the cell, so its values may depend on the cell's size.", "In this host bonds that should be equal can come out slightly unequal. "]}, "run_times": ["HSE06 relaxation and search for lower electronic states in our DFT code, 3 runs (216 atoms): 57 to 93 s each on one H100.", "HSE06 in our DFT code: both charges' relaxations, the points of both curves, and the searches for lower electronic states (216 atoms): 533 s on one H100.", "HSE06 relaxation of the perfect supercell, and band edges in the primitive cell, in our DFT code (216 atoms): 14 s on one H100.", "HSE06 electron–phonon couplings with the band edges in our DFT code (216 atoms): 248 s on one H100.", "DD-r²SCAN in our DFT code: both charges' relaxations, the points of both curves, and the searches for lower electronic states (216 atoms): 876 s on one H100.", "DD-r²SCAN relaxation of the perfect supercell, and band edges in the primitive cell, in our DFT code (216 atoms): 17 s on one H100.", "HISS in our DFT code: both charges' relaxations, the points of both curves, and the searches for lower electronic states (216 atoms): 620 s on one H100.", "HISS relaxation of the perfect supercell, and band edges in the primitive cell, in our DFT code (216 atoms): 27 s on one H100.", "r²SCAN in our DFT code: both charges' relaxations, the points of both curves, and the searches for lower electronic states (216 atoms): 4,984 s on 32 vCPUs (AMD EPYC 9755).", "r²SCAN relaxation of the perfect supercell, and band edges in the primitive cell, in our DFT code (216 atoms): 219 s on 32 vCPUs (Intel Xeon)."]}